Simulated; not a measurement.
{"formula": "MgAs2I8", "space_group": "P-1", "property": "Bader charges", "method": {"name": "r²SCAN+rVV10, with Bader's analysis of the density", "program": "our DFT code", "known_error": "In our tests on over 100 crystals, our DFT code's and VASP's mean charges of an element differed by 0.01 e in the median, and by about 0.3 e at most, in perchlorates, where our DFT code's match a calculation with all the electrons."}, "notes": ["Sites are numbered by element in the order of the structure's list, and are given only where an element's atoms differ by 0.05 e or more.", "A Bader charge is not an oxidation state: in a salt it's usually smaller, and in an alloy it also counts how the atoms share the space.", "Our own script averages the atoms' charges, and gives any maximum of the density on a bond between two like atoms of a non-metal or metalloid to those atoms.", "The values leave out spin–orbit coupling.", "The remaining notes are on the crystal's structure and ground state.", "The gap of a halide in r²SCAN+rVV10 is typically 25 to 35% too narrow, by our tests.", "With spin–orbit coupling a gap in r²SCAN+rVV10 is usually too narrow, so it needn't be nearer the real one than the gap without."], "caution": "The crystal's structure or ground state is in some doubt; see the notes after the results.", "values": {"mean_charges_e": {"Mg": 1.68, "As": 0.61, "I": -0.36}, "charges_of_unlike_sites_e": {"I1": -0.35, "I2": -0.17, "I3": -0.18, "I4": -0.74}, "mean_basin_volumes_Å3": {"Mg": 6.5, "As": 19.7, "I": 45.0}}, "structure": {"cell": {"a": 4.161, "b": 9.869, "c": 9.915, "alpha": 94.71, "beta": 90.05, "gamma": 91.05}, "sites": [["Mg", "1a", 0, 0, 0], ["As", "2i", 0.4242, 0.2793, 0.7345], ["I", "2i", -0.0068, 0.7067, 0.0485], ["I", "2i", 0.0036, 0.7881, 0.4616], ["I", "2i", 0.468, 0.5377, 0.7149], ["I", "2i", 0.484, 0.9459, 0.7984]], "relaxed_in": "r²SCAN+rVV10", "starting_structure": "a calculated one from the Alexandria database"}, "ground_state": {"method": "r²SCAN+rVV10", "program": "our DFT code", "energy_above_hull_meV_per_atom": 17, "magnetic_order": "none"}, "notes_on_the_results": {"notes": ["The remaining notes are on the crystal's structure and ground state.", "The crystal's relaxation moved far from the starting structure."]}, "run_times": {"this_property": ["Our DFT code, r²SCAN+rVV10 single point with Bader charges (11 atoms, 96 k-points): 24 s on 16 vCPUs (Intel Xeon)."]}}